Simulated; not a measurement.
{"formula": "PdPtCu4", "space_group": "Cmcm", "property": "Bader charges", "method": {"name": "r²SCAN, with Bader's analysis of the density", "program": "our DFT code", "known_error": "In our tests on over 100 crystals, our DFT code's and VASP's mean charges of an element differed by 0.01 e in the median, and by about 0.3 e at most, in perchlorates, where our DFT code's match a calculation with all the electrons."}, "notes": ["Sites are numbered by element in the order of the structure's list, and are given only where an element's atoms differ by 0.05 e or more.", "A Bader charge is not an oxidation state: in a salt it's usually smaller, and in an alloy it also counts how the atoms share the space.", "Our own script averages the atoms' charges, and gives any maximum of the density on a bond between two like atoms of a non-metal or metalloid to those atoms.", "Electrons between the atoms, as in an electride, count as an atom's unless the density has a maximum there.", "The values leave out spin–orbit coupling."], "structure": {"cell": {"a": 3.797, "b": 11.32, "c": 7.128}, "sites": [["Pd", "4c", 0, 0.162, 0.25], ["Pt", "4c", 0, 0.8389, 0.25], ["Cu", "4a", 0, 0, 0], ["Cu", "4c", 0, 0.4995, 0.25], ["Cu", "8f", 0, 0.3362, -0.0004]], "relaxed_in": "r²SCAN", "starting_structure": "a calculated one from the Alexandria database"}, "values": {"mean_charges_e": {"Pd": -0.27, "Pt": -0.62, "Cu": 0.22}, "charges_of_unlike_sites_e": {"Cu1": 0.21, "Cu2": 0.18, "Cu3": 0.25}, "mean_basin_volumes_Å3": {"Pd": 15.2, "Pt": 17.6, "Cu": 10.9}}, "ground_state": {"method": "r²SCAN", "program": "our DFT code", "energy_above_hull_meV_per_atom": 12, "magnetic_order": "none"}, "run_times": {"this_property": ["Our DFT code, r²SCAN single point with Bader charges (12 atoms, 540 k-points): 81 s on 4 vCPUs (Intel Xeon)."]}}